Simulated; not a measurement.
{"material": "amorphous Tm₀.₇Al₀.₃O₁.₂₉N₀.₁₄ on GaN", "family": "amorphous insulators on GaN and silicon carbide", "design": {"channel": "GaN", "host": "Tm", "guest": "Al", "share": 0.3, "nitrogen": 0.1}, "what": "one cell of amorphous Tm₀.₇Al₀.₃O₁.₂₉N₀.₁₄", "formula": "Al13Tm31N6O57", "method": "Quenched from the melt with the learned potential PET-MAD, which also gave the vibrations, and relaxed with its cell in r²SCAN (our DFT code). The gap with vibrations is from one snapshot, so its difference from the gap at rest is noisy. A gap is at Γ. It passes over one filled level for every 20 anions, and up to as many empty ones that are spread over fewer than ten atoms. The optical permittivity is from r²SCAN in VASP.", "check_against_measurements": {"summary": "Barriers for holes were compared with 18 photoemission values from three groups, mostly of simple oxides on GaN. A change of insulator within one group's values was 0.63 eV off, against 1.03 eV for predicting no change, but among the metal oxides alone it was hardly better than predicting no change. Barriers for electrons failed the same check (1.6 eV off, no better than no change), and oxynitrides, the interface's own dipole and the other properties are unchecked.", "properties": {"barrier for holes": {"bar": "missed, with an error in a change of 0.63 eV, where 0.5 was allowed and predicting no change gives 1.03", "least_change_taken_as_resolved": "0.65 eV"}}, "failed": {"barrier for electrons": "an error in a change of 1.63 eV, against a bar of 0.50 and 1.60 for predicting no change"}}, "known_limit": "Against 12 measured cases on GaN and SiC, ten of this method's conduction edges were within about 0.8 eV, as often high as low. MgO's was about 3 eV too low, and that of an oxide of Al and Ti 1.5 eV too high. So a change in the barrier for electrons between insulators was no better than predicting none. Where our DFT code holds a lanthanide's 4f shell in the core, it uses pslibrary's PAW files with an added f projector. That projector was set by agreement with VASP, so a repeat in VASP isn't wholly independent.", "caveats": ["The learned potential treated Tm as Lu. DFT has Tm with its 4f shell in the core, so the edges leave out any 4f levels.", "By our own rule, a cell is partly crystallised if its cations' strongest Bragg peak is over half a perfect crystal's. Glassy ones have 0.15 to 0.4 of it, and some lie between.", "The hybrid's gaps of these glasses can miss those of real films by about 2 eV either way. Silica's is 9.9 eV against a measured 8.9 (Afanas'ev and Stesmans, 2000), and MgO's barriers on GaN are 2.3 eV for holes and 0.1 for electrons, against a measured 1.2 and 2.8 (Supardan and colleagues, 2019)."], "quench_ps": 13.8, "partly_crystallised": false, "density_g_cm3": 7.572, "optical_permittivity_zz": 3.731, "gap_ev": {"r2scan": 3.24, "hse06": 4.07, "dielectric_dependent_pbe0": 4.94, "dielectric_dependent_pbe0_with_vibrations": 5.025}, "cations": {"Al": {"anions_around": 4.0, "median_bond_angstrom": 1.777}, "Tm": {"anions_around": 6.548, "median_bond_angstrom": 2.266}}, "largest_force_left_ev_angstrom": 0.02, "structure_from_learned_potential": {"lattice_angstrom": [[11.337, 0.0, 0.0], [0.0, 11.337, 0.0], [0.0, 0.0, 11.337]], "sites_fractional": [["O", 0.3792, 0.3621, 0.6441], ["O", 0.8541, 0.7178, 0.6008], ["O", 0.0696, 0.4088, 0.0414], ["Tm", 0.7222, 0.4079, 0.5657], ["O", 0.3992, 0.1224, 0.7293], ["O", 0.692, 0.503, 0.7328], ["Tm", 0.5574, 0.1367, 0.8455], ["Tm", 0.0158, 0.3213, 0.5423], ["Tm", 0.6209, 0.5258, 0.3168], ["O", 0.5061, 0.9815, 0.2993], ["Tm", 0.4869, 0.3346, 0.0433], ["O", 0.1304, 0.0263, 0.0627], ["N", 0.7866, 0.5077, 0.4067], ["Tm", 0.1371, 0.2322, 0.0553], ["Tm", 0.0092, 0.4858, 0.7858], ["O", 0.3459, 0.5957, 0.649], ["Al", 0.656, 0.8739, 0.9668], ["Tm", 0.9258, 0.0083, 0.1082], ["O", 0.2769, 0.6041, 0.414], ["O", 0.418, 0.1392, 0.9761], ["Al", 0.8194, 0.9943, 0.8319], ["Al", 0.3706, 0.9717, 0.3806], ["Tm", 0.1201, 0.9847, 0.4884], ["O", 0.6771, 0.6526, 0.1862], ["O", 0.7219, 0.0479, 0.4486], ["O", 0.8087, 0.8127, 0.3482], ["Tm", 0.4687, 0.6994, 0.5222], ["O", 0.7762, 0.1395, 0.8093], ["O", 0.0999, 0.1688, 0.4468], ["N", 0.0135, 0.9671, 0.3052], ["Al", 0.4959, 0.8254, 0.773], ["O", 0.151, 0.1853, 0.8703], ["O", 0.5802, 0.9394, 0.8424], ["O", 0.6463, 0.2314, 0.9921], ["Tm", 0.1682, 0.9096, 0.2096], ["O", 0.8834, 0.37, 0.8671], ["Al", 0.8194, 0.3713, 0.3323], ["N", 0.1655, 0.5803, 0.8786], ["O", 0.294, 0.364, 0.9921], ["Al", 0.199, 0.4879, 0.003], ["O", 0.4715, 0.2107, 0.2071], ["O", 0.9983, 0.8053, 0.1359], ["O", 0.0437, 0.7066, 0.3635], ["Tm", 0.6366, 0.1437, 0.3105], ["Tm", 0.1583, 0.9992, 0.8713], ["Al", 0.1798, 0.7224, 0.4472], ["Al", 0.4248, 0.7889, 0.0291], ["O", 0.2784, 0.0671, 0.2826], ["O", 0.6218, 0.2762, 0.6772], ["O", 0.4004, 0.8614, 0.6574], ["Tm", 0.2535, 0.4584, 0.5456], ["O", 0.0796, 0.454, 0.4345], ["Tm", 0.4202, 0.0398, 0.1305], ["Tm", 0.6968, 0.3603, 0.8532], ["O", 0.9069, 0.4595, 0.6211], ["O", 0.1158, 0.8184, 0.8513], ["O", 0.5599, 0.2848, 0.4197], ["Tm", 0.9305, 0.5962, 0.4851], ["N", 0.132, 0.3622, 0.6886], ["O", 0.1963, 0.5769, 0.1359], ["O", 0.3233, 0.861, 0.1165], ["O", 0.373, 0.061, 0.5067], ["Tm", 0.0444, 0.7024, 0.9735], ["Al", 0.9522, 0.8148, 0.2921], ["O", 0.8464, 0.2727, 0.4544], ["O", 0.4606, 0.6463, 0.0717], ["O", 0.6924, 0.3431, 0.2427], ["O", 0.599, 0.8227, 0.4788], ["Tm", 0.0825, 0.4502, 0.2368], ["O", 0.925, 0.3594, 0.2237], ["Al", 0.6176, 0.6167, 0.0489], ["Tm", 0.7481, 0.6803, 0.7626], ["O", 0.5606, 0.7006, 0.7102], ["O", 0.6323, 0.471, 0.0024], ["Tm", 0.4727, 0.2243, 0.5722], ["O", 0.1745, 0.2889, 0.2306], ["N", 0.2558, 0.858, 0.4003], ["O", 0.9258, 0.6637, 0.8368], ["Tm", 0.8904, 0.0932, 0.3861], ["Tm", 0.7635, 0.8822, 0.5323], ["O", 0.5567, 0.5211, 0.5238], ["O", 0.1223, 0.7226, 0.5982], ["Tm", 0.4994, 0.4977, 0.7091], ["O", 0.7901, 0.8785, 0.7358], ["Tm", 0.2477, 0.7072, 0.7618], ["O", 0.4992, 0.6803, 0.3327], ["O", 0.3873, 0.7894, 0.8798], ["O", 0.7914, 0.9444, 0.979], ["O", 0.3224, 0.2979, 0.4159], ["O", 0.9506, 0.9558, 0.5522], ["Tm", 0.2947, 0.2923, 0.8037], ["Al", 0.2176, 0.202, 0.3477], ["Tm", 0.9831, 0.8303, 0.6988], ["Al", 0.3407, 0.0023, 0.6467], ["O", 0.5477, 0.8852, 0.077], ["Al", 0.4441, 0.3162, 0.3189], ["O", 0.1896, 0.9861, 0.6733], ["Tm", 0.8043, 0.2682, 0.102], ["O", 0.449, 0.4478, 0.2386], ["O", 0.4869, 0.3508, 0.8505], ["O", 0.9766, 0.0063, 0.8218], ["Tm", 0.3559, 0.6109, 0.2353], ["Tm", 0.6253, 0.815, 0.2889], ["O", 0.9522, 0.1765, 0.018], ["Tm", 0.9592, 0.2043, 0.8332], ["N", 0.8015, 0.112, 0.2137], ["O", 0.6661, 0.7216, 0.9402]]}, "structure_after_r2scan": {"lattice_angstrom": [[11.403, -0.074, -0.106], [-0.074, 11.009, -0.152], [-0.106, -0.152, 11.505]], "sites_fractional": [["O", 0.3559, 0.3543, 0.6473], ["O", 0.8627, 0.7217, 0.6147], ["O", 0.0763, 0.4231, 0.0577], ["Tm", 0.7125, 0.4058, 0.5596], ["O", 0.4003, 0.1077, 0.7167], ["O", 0.6939, 0.498, 0.7365], ["Tm", 0.5141, 0.1298, 0.8608], ["Tm", 0.0016, 0.3149, 0.5431], ["Tm", 0.6225, 0.5374, 0.3111], ["O", 0.4994, 0.9806, 0.3042], ["Tm", 0.4996, 0.3662, 0.05], ["O", 0.1396, 0.0242, 0.0696], ["N", 0.7777, 0.509, 0.4106], ["Tm", 0.1463, 0.2418, 0.0677], ["Tm", 0.9871, 0.4882, 0.7821], ["O", 0.3439, 0.5901, 0.6373], ["Al", 0.6551, 0.8864, 0.9656], ["Tm", 0.9326, 0.0152, 0.0927], ["O", 0.2671, 0.5836, 0.3875], ["O", 0.3732, 0.0701, 0.9604], ["Al", 0.8226, 0.0106, 0.8328], ["Al", 0.3632, 0.964, 0.3752], ["Tm", 0.1222, 0.9779, 0.4856], ["O", 0.6831, 0.6723, 0.1916], ["O", 0.727, 0.0148, 0.4043], ["O", 0.8264, 0.7846, 0.3725], ["Tm", 0.4767, 0.6974, 0.529], ["O", 0.7909, 0.1592, 0.799], ["O", 0.1001, 0.1671, 0.4441], ["N", 0.0194, 0.9508, 0.3115], ["Al", 0.4942, 0.8209, 0.7743], ["O", 0.1679, 0.193, 0.8847], ["O", 0.5785, 0.941, 0.8394], ["O", 0.6299, 0.2285, 0.9885], ["Tm", 0.1649, 0.8917, 0.2038], ["O", 0.8809, 0.3746, 0.8842], ["Al", 0.8166, 0.3752, 0.33], ["N", 0.1758, 0.5557, 0.8651], ["O", 0.2995, 0.3735, 0.0132], ["Al", 0.2039, 0.4977, 0.0112], ["O", 0.47, 0.2134, 0.1927], ["O", 0.9892, 0.8001, 0.1303], ["O", 0.045, 0.6796, 0.3412], ["Tm", 0.6441, 0.1494, 0.2922], ["Tm", 0.1964, 0.0049, 0.8886], ["Al", 0.1768, 0.7074, 0.4331], ["Al", 0.4321, 0.7829, 0.0251], ["O", 0.2744, 0.0631, 0.2802], ["O", 0.6006, 0.2861, 0.6701], ["O", 0.3967, 0.8464, 0.6571], ["Tm", 0.256, 0.4543, 0.5237], ["O", 0.0759, 0.454, 0.449], ["Tm", 0.4108, 0.0323, 0.1351], ["Tm", 0.6995, 0.3383, 0.8417], ["O", 0.8966, 0.4611, 0.6165], ["O", 0.1301, 0.8167, 0.8624], ["O", 0.5567, 0.2702, 0.4149], ["Tm", 0.9244, 0.6057, 0.4841], ["N", 0.0894, 0.3342, 0.7096], ["O", 0.1968, 0.6109, 0.126], ["O", 0.3324, 0.8352, 0.1282], ["O", 0.342, 0.0478, 0.5047], ["Tm", 0.0543, 0.6983, 0.9769], ["Al", 0.9504, 0.7997, 0.2863], ["O", 0.8354, 0.267, 0.4439], ["O", 0.4753, 0.6377, 0.0668], ["O", 0.6912, 0.3445, 0.2367], ["O", 0.6112, 0.823, 0.5003], ["Tm", 0.0866, 0.4774, 0.2477], ["O", 0.9223, 0.3914, 0.2263], ["Al", 0.6355, 0.6255, 0.052], ["Tm", 0.7505, 0.6839, 0.7664], ["O", 0.5606, 0.6925, 0.7166], ["O", 0.658, 0.4729, 0.0125], ["Tm", 0.4541, 0.2189, 0.5673], ["O", 0.1683, 0.3004, 0.2444], ["N", 0.2577, 0.8387, 0.3831], ["O", 0.9293, 0.6724, 0.8432], ["Tm", 0.8958, 0.0875, 0.3706], ["Tm", 0.7805, 0.8852, 0.5439], ["O", 0.55, 0.5138, 0.5241], ["O", 0.1226, 0.7186, 0.5808], ["Tm", 0.4999, 0.4856, 0.7095], ["O", 0.7944, 0.8885, 0.7388], ["Tm", 0.2472, 0.7046, 0.7512], ["O", 0.5043, 0.6937, 0.3406], ["O", 0.3878, 0.7822, 0.8783], ["O", 0.786, 0.9665, 0.9753], ["O", 0.3284, 0.2945, 0.4129], ["O", 0.9568, 0.9697, 0.5619], ["Tm", 0.2607, 0.3416, 0.81], ["Al", 0.214, 0.2005, 0.3472], ["Tm", 0.9954, 0.8482, 0.7129], ["Al", 0.3308, 0.987, 0.6443], ["O", 0.5448, 0.8965, 0.0693], ["Al", 0.4464, 0.3164, 0.3131], ["O", 0.1847, 0.9632, 0.6814], ["Tm", 0.8168, 0.2937, 0.0904], ["O", 0.4514, 0.4554, 0.2411], ["O", 0.4749, 0.3561, 0.8591], ["O", 0.9812, 0.0091, 0.8381], ["Tm", 0.3607, 0.6406, 0.2317], ["Tm", 0.6389, 0.8334, 0.3164], ["O", 0.9653, 0.1903, 0.0223], ["Tm", 0.9811, 0.2121, 0.8341], ["N", 0.8178, 0.1252, 0.2023], ["O", 0.6745, 0.7298, 0.943]]}, "run_times": ["r²SCAN and HSE06 on the channel's crystal in our DFT code (4 atoms): 11 s on 16 vCPUs (Intel Xeon).", "melt, quench and vibrations of the glass with PET-MAD, 6 runs (107 atoms): 1,697 to 2,006 s each on 4 vCPUs (AMD EPYC).", "r²SCAN relaxation of the glass in our DFT code, 6 runs (107 atoms): 151 to 962 s each on 16 vCPUs (AMD EPYC, Intel Xeon).", "levels of the glass in our DFT code, once with HSE06 and twice with dielectric-dependent PBE0, 6 runs (107 atoms): 214 to 385 s each on 16 vCPUs (AMD EPYC).", "melt and quench of the insulator on the channel with PET-MAD, 10 runs (288 atoms): 825 to 2,840 s each on 16 vCPUs (AMD EPYC, Intel Xeon).", "r²SCAN relaxation of the stack in our DFT code, 10 runs (378 atoms): 427 to 749 s each on 16 vCPUs (AMD EPYC, Intel Xeon)."]}